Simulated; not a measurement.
{"series": "The ions of AuMeL (L neutral), in the gas", "what_changes": "the ligand L", "about": "These values are gathered from the members' own records, and the series may have further members that aren't given here. A pair of members is compared in the methods that have both. The methods disagree on it if two put it in opposite orders, each by more than any stated margin, and it's otherwise too close to tell if one is within that margin. Signs are counted likewise. A percentage is null where the mean size is within the margin. Agreement between methods doesn't show that they're right.", "quantities": [{"quantity": "the vertical ionisation energy, in eV", "methods_and_checks": ["Single points in PySCF, in a triple-zeta basis with diffuse functions (quadruple zeta for CCSD(T)), on ωB97X-D3(BJ) structures, with a shared spin–orbit shift and, unless the value is vertical, zero-point energy. A member may never have been made. The check that follows covers only the members that are marked as within it. On 24 measured vertical ionisation energies of transition metals' compounds (d⁰ and d¹⁰ halides and oxides, metallocenes and two carbonyls), ωB97M-V is off by a mean of 0.22 eV (2.3%), which passes the limit of 5% that was set beforehand, as do its trends."], "members": [{"member": "AuMe(C2H4) (L = C2H4, ethylene)", "ωB97M-V": 8.68, "PBE0-D3(BJ)": 8.7, "r²SCAN-D4": 8.75, "B2GP-PLYP-D3(BJ)": 8.84, "CCSD(T)": 8.91}, {"member": "AuMe(CO) (L = CO, carbonyl)", "ωB97M-V": 9.43, "PBE0-D3(BJ)": 9.5, "r²SCAN-D4": 9.6, "B2GP-PLYP-D3(BJ)": 9.62, "CCSD(T)": 9.64}, {"member": "AuMe(N2) (L = N2, dinitrogen)", "ωB97M-V": 9.16, "PBE0-D3(BJ)": 9.27, "r²SCAN-D4": 9.41, "B2GP-PLYP-D3(BJ)": 9.39, "CCSD(T)": 9.42}, {"member": "AuMe(CNMe) (L = CNMe, methyl isocyanide)", "ωB97M-V": 8.41, "PBE0-D3(BJ)": 8.45, "r²SCAN-D4": 8.53, "B2GP-PLYP-D3(BJ)": 8.57, "CCSD(T)": 8.63}, {"member": "AuMe(PF3) (L = PF3, trifluorophosphine)", "ωB97M-V": 9.41, "PBE0-D3(BJ)": 9.43, "r²SCAN-D4": 9.45, "B2GP-PLYP-D3(BJ)": 9.58, "CCSD(T)": 9.62}, {"member": "AuMe(PH3) (L = PH3, phosphine)", "ωB97M-V": 8.64, "PBE0-D3(BJ)": 8.65, "r²SCAN-D4": 8.7, "B2GP-PLYP-D3(BJ)": 8.78, "CCSD(T)": 8.84}, {"member": "AuMe(PMe3) (L = PMe3, trimethylphosphine)", "ωB97M-V": 8.11, "PBE0-D3(BJ)": 8.06, "r²SCAN-D4": 8.04, "B2GP-PLYP-D3(BJ)": 8.21, "CCSD(T)": 8.29}, {"member": "AuMe(NH3) (L = NH3, ammine)", "ωB97M-V": 8.34, "PBE0-D3(BJ)": 8.39, "r²SCAN-D4": 8.48, "B2GP-PLYP-D3(BJ)": 8.55, "CCSD(T)": 8.62}], "agreement": {"margin": 0.05, "all methods": {"on_each_member's_sign": {"agree": 8, "disagree": 0}, "on_each_pair's_order": {"agree": 24, "disagree": 0, "too_close_to_tell": 4}}, "PBE0-D3(BJ) against ωB97M-V": {"on_each_member's_sign": {"agree": 8, "disagree": 0}, "on_each_pair's_order": {"agree": 26, "disagree": 0, "too_close_to_tell": 2}, "mean_difference": 0.0337, "mean_absolute_difference_as_percent_of_the_mean_size": 0.5, "mean_absolute_difference_in_changes_between_members_as_percent_of_their_mean_size": 9.1}, "r²SCAN-D4 against ωB97M-V": {"on_each_member's_sign": {"agree": 8, "disagree": 0}, "on_each_pair's_order": {"agree": 24, "disagree": 0, "too_close_to_tell": 4}, "mean_difference": 0.0975, "mean_absolute_difference_as_percent_of_the_mean_size": 1.3, "mean_absolute_difference_in_changes_between_members_as_percent_of_their_mean_size": 18.8}, "B2GP-PLYP-D3(BJ) against ωB97M-V": {"on_each_member's_sign": {"agree": 8, "disagree": 0}, "on_each_pair's_order": {"agree": 25, "disagree": 0, "too_close_to_tell": 3}, "mean_difference": 0.17, "mean_absolute_difference_as_percent_of_the_mean_size": 1.9, "mean_absolute_difference_in_changes_between_members_as_percent_of_their_mean_size": 8.1}, "CCSD(T) against ωB97M-V": {"on_each_member's_sign": {"agree": 8, "disagree": 0}, "on_each_pair's_order": {"agree": 25, "disagree": 0, "too_close_to_tell": 3}, "mean_difference": 0.224, "mean_absolute_difference_as_percent_of_the_mean_size": 2.6, "mean_absolute_difference_in_changes_between_members_as_percent_of_their_mean_size": 6.3}}}, {"quantity": "the adiabatic ionisation energy, in eV", "methods_and_checks": ["Single points in PySCF, in a triple-zeta basis with diffuse functions (quadruple zeta for CCSD(T)), on ωB97X-D3(BJ) structures, with a shared spin–orbit shift and, unless the value is vertical, zero-point energy. A member may never have been made. Each ion has the lowest form that any start reached. Other isomers weren't searched for, and may lie lower. The check that follows covers only the members that are marked as within it. On 23 measured adiabatic ionisation energies of transition metals' compounds (small oxides, carbonyls, Cp compounds and three monofluorides), ωB97M-V is off by a mean of 0.22 eV (2.9%), which passes the limit of 5% that was set beforehand, as do its trends."], "members": [{"member": "AuMe(C2H4) (L = C2H4, ethylene)", "ωB97M-V": 8.48, "PBE0-D3(BJ)": 8.5, "r²SCAN-D4": 8.54, "B2GP-PLYP-D3(BJ)": 8.61, "CCSD(T)": 8.67}, {"member": "AuMe(CO) (L = CO, carbonyl)", "ωB97M-V": 9.13, "PBE0-D3(BJ)": 9.25, "r²SCAN-D4": 9.37, "B2GP-PLYP-D3(BJ)": 9.34, "CCSD(T)": 9.34}, {"member": "AuMe(N2) (L = N2, dinitrogen)", "ωB97M-V": 9.01, "PBE0-D3(BJ)": 9.15, "r²SCAN-D4": 9.3, "B2GP-PLYP-D3(BJ)": 9.26, "CCSD(T)": 9.27}, {"member": "AuMe(CNMe) (L = CNMe, methyl isocyanide)", "ωB97M-V": 8.19, "PBE0-D3(BJ)": 8.26, "r²SCAN-D4": 8.34, "B2GP-PLYP-D3(BJ)": 8.35, "CCSD(T)": 8.38}, {"member": "AuMe(PF3) (L = PF3, trifluorophosphine)", "ωB97M-V": 8.98, "PBE0-D3(BJ)": 9.0, "r²SCAN-D4": 9.01, "B2GP-PLYP-D3(BJ)": 9.1, "CCSD(T)": 9.12}, {"member": "AuMe(PH3) (L = PH3, phosphine)", "ωB97M-V": 8.33, "PBE0-D3(BJ)": 8.34, "r²SCAN-D4": 8.36, "B2GP-PLYP-D3(BJ)": 8.41, "CCSD(T)": 8.47}, {"member": "AuMe(PMe3) (L = PMe3, trimethylphosphine)", "ωB97M-V": 7.72, "PBE0-D3(BJ)": 7.64, "r²SCAN-D4": 7.58, "B2GP-PLYP-D3(BJ)": 7.73, "CCSD(T)": 7.81}, {"member": "AuMe(NH3) (L = NH3, ammine)", "ωB97M-V": 8.23, "PBE0-D3(BJ)": 8.28, "r²SCAN-D4": 8.36, "B2GP-PLYP-D3(BJ)": 8.44, "CCSD(T)": 8.49}], "agreement": {"margin": 0.05, "all methods": {"on_each_member's_sign": {"agree": 8, "disagree": 0}, "on_each_pair's_order": {"agree": 24, "disagree": 0, "too_close_to_tell": 4}}, "PBE0-D3(BJ) against ωB97M-V": {"on_each_member's_sign": {"agree": 8, "disagree": 0}, "on_each_pair's_order": {"agree": 26, "disagree": 0, "too_close_to_tell": 2}, "mean_difference": 0.0437, "mean_absolute_difference_as_percent_of_the_mean_size": 0.7, "mean_absolute_difference_in_changes_between_members_as_percent_of_their_mean_size": 13.9}, "r²SCAN-D4 against ωB97M-V": {"on_each_member's_sign": {"agree": 8, "disagree": 0}, "on_each_pair's_order": {"agree": 24, "disagree": 0, "too_close_to_tell": 4}, "mean_difference": 0.0987, "mean_absolute_difference_as_percent_of_the_mean_size": 1.6, "mean_absolute_difference_in_changes_between_members_as_percent_of_their_mean_size": 27.4}, "B2GP-PLYP-D3(BJ) against ωB97M-V": {"on_each_member's_sign": {"agree": 8, "disagree": 0}, "on_each_pair's_order": {"agree": 25, "disagree": 0, "too_close_to_tell": 3}, "mean_difference": 0.146, "mean_absolute_difference_as_percent_of_the_mean_size": 1.7, "mean_absolute_difference_in_changes_between_members_as_percent_of_their_mean_size": 16.1}, "CCSD(T) against ωB97M-V": {"on_each_member's_sign": {"agree": 8, "disagree": 0}, "on_each_pair's_order": {"agree": 25, "disagree": 0, "too_close_to_tell": 3}, "mean_difference": 0.185, "mean_absolute_difference_as_percent_of_the_mean_size": 2.2, "mean_absolute_difference_in_changes_between_members_as_percent_of_their_mean_size": 12.2}}}, {"quantity": "the adiabatic electron affinity, in eV", "methods_and_checks": ["Single points in PySCF, in a triple-zeta basis with diffuse functions (quadruple zeta for CCSD(T)), on ωB97X-D3(BJ) structures, with a shared spin–orbit shift and, unless the value is vertical, zero-point energy. A member may never have been made. Each ion has the lowest form that any start reached. Other isomers weren't searched for, and may lie lower. The check that follows covers only the members that are marked as within it. On 36 measured adiabatic electron affinities of transition metals' compounds (mostly oxides and carbonyls, with only two halides), ωB97M-V is off by a mean of 0.20 eV (9.8%), which passes the limit of 12% that was set beforehand, as do its trends."], "members": [{"member": "AuMe(C2H4) (L = C2H4, ethylene)", "ωB97M-V": 0.08, "PBE0-D3(BJ)": 0.18, "r²SCAN-D4": 0.23, "B2GP-PLYP-D3(BJ)": 0.08, "CCSD(T)": 0.12}, {"member": "AuMe(CO) (L = CO, carbonyl)", "ωB97M-V": 0.13, "PBE0-D3(BJ)": 0.23, "r²SCAN-D4": 0.25, "B2GP-PLYP-D3(BJ)": 0.06, "CCSD(T)": 0.1}, {"member": "AuMe(N2) (L = N2, dinitrogen)", "ωB97M-V": 0.02, "PBE0-D3(BJ)": 0.16, "r²SCAN-D4": 0.24, "B2GP-PLYP-D3(BJ)": -0.08, "CCSD(T)": -0.06}, {"member": "AuMe(CNMe) (L = CNMe, methyl isocyanide)", "ωB97M-V": 0.05, "PBE0-D3(BJ)": 0.15, "r²SCAN-D4": 0.22, "B2GP-PLYP-D3(BJ)": -0.01, "CCSD(T)": 0.08}, {"member": "AuMe(PF3) (L = PF3, trifluorophosphine)", "ωB97M-V": 0.45, "PBE0-D3(BJ)": 0.57, "r²SCAN-D4": 0.62, "B2GP-PLYP-D3(BJ)": 0.44, "CCSD(T)": 0.38}, {"member": "AuMe(PH3) (L = PH3, phosphine)", "note": "No form of AuMe(PH3)⁻ was found that holds its electron and lies less than 1 eV above AuMe(PH3), in ωB97X-D3(BJ) and without zero-point energy."}, {"member": "AuMe(PMe3) (L = PMe3, trimethylphosphine)", "note": "No form of AuMe(PMe3)⁻ was found that holds its electron and lies less than 1 eV above AuMe(PMe3), in ωB97X-D3(BJ) and without zero-point energy."}, {"member": "AuMe(NH3) (L = NH3, ammine)", "note": "The lowest form found of AuMe(NH3)⁻ doesn't hold its electron in ωB97M-V."}], "agreement": {"margin": 0.05, "all methods": {"on_each_member's_sign": {"agree": 3, "disagree": 1, "too_close_to_tell": 1}, "on_each_pair's_order": {"agree": 4, "disagree": 0, "too_close_to_tell": 6}}, "PBE0-D3(BJ) against ωB97M-V": {"on_each_member's_sign": {"agree": 3, "disagree": 0, "too_close_to_tell": 2}, "on_each_pair's_order": {"agree": 6, "disagree": 0, "too_close_to_tell": 4}, "mean_difference": 0.112, "mean_absolute_difference_as_percent_of_the_mean_size": 76.7, "mean_absolute_difference_in_changes_between_members_as_percent_of_their_mean_size": 10.6}, "r²SCAN-D4 against ωB97M-V": {"on_each_member's_sign": {"agree": 3, "disagree": 0, "too_close_to_tell": 2}, "on_each_pair's_order": {"agree": 4, "disagree": 0, "too_close_to_tell": 6}, "mean_difference": 0.166, "mean_absolute_difference_as_percent_of_the_mean_size": 113.7, "mean_absolute_difference_in_changes_between_members_as_percent_of_their_mean_size": 23.4}, "B2GP-PLYP-D3(BJ) against ωB97M-V": {"on_each_member's_sign": {"agree": 3, "disagree": 0, "too_close_to_tell": 2}, "on_each_pair's_order": {"agree": 7, "disagree": 0, "too_close_to_tell": 3}, "mean_difference": -0.048, "mean_absolute_difference_as_percent_of_the_mean_size": 32.9, "mean_absolute_difference_in_changes_between_members_as_percent_of_their_mean_size": 27.7}, "CCSD(T) against ωB97M-V": {"on_each_member's_sign": {"agree": 3, "disagree": 0, "too_close_to_tell": 2}, "on_each_pair's_order": {"agree": 6, "disagree": 0, "too_close_to_tell": 4}, "mean_difference": -0.022, "mean_absolute_difference_as_percent_of_the_mean_size": 34.2, "mean_absolute_difference_in_changes_between_members_as_percent_of_their_mean_size": 36.2}}}, {"quantity": "the peak of the total cross section for ionisation by electrons, in Å²", "methods_and_checks": ["The binary-encounter-Bethe (BEB) model, on PySCF's Hartree–Fock orbitals with its threshold moved to DFT's ionisation energy, or on G₀W₀'s levels from ωB97X-D3(BJ). Both have core potentials beyond Ne. On 1 measured peak cross section of a transition metal's compound, BEB on Hartree–Fock's levels is off by 0.30 Å² (2.0%), but that is too few to judge."], "members": [{"member": "AuMe(C2H4) (L = C2H4, ethylene)", "BEB on Hartree–Fock's levels": 14.1, "BEB on G₀W₀'s levels": 16.2}, {"member": "AuMe(CO) (L = CO, carbonyl)", "BEB on Hartree–Fock's levels": 11.1, "BEB on G₀W₀'s levels": 12.8}, {"member": "AuMe(N2) (L = N2, dinitrogen)", "BEB on Hartree–Fock's levels": 11.5, "BEB on G₀W₀'s levels": 13.3}, {"member": "AuMe(CNMe) (L = CNMe, methyl isocyanide)", "BEB on Hartree–Fock's levels": 15.2, "BEB on G₀W₀'s levels": 17.6}, {"member": "AuMe(PF3) (L = PF3, trifluorophosphine)", "BEB on Hartree–Fock's levels": 13.2, "BEB on G₀W₀'s levels": 15.6}, {"member": "AuMe(PH3) (L = PH3, phosphine)", "BEB on Hartree–Fock's levels": 13.7, "BEB on G₀W₀'s levels": 15.7}, {"member": "AuMe(PMe3) (L = PMe3, trimethylphosphine)", "BEB on Hartree–Fock's levels": 21.2, "BEB on G₀W₀'s levels": 24.6}, {"member": "AuMe(NH3) (L = NH3, ammine)", "BEB on Hartree–Fock's levels": 12.8, "BEB on G₀W₀'s levels": 15.0}], "agreement": {"BEB on G₀W₀'s levels against BEB on Hartree–Fock's levels": {"on_each_member's_sign": {"agree": 8, "disagree": 0}, "on_each_pair's_order": {"agree": 28, "disagree": 0}, "mean_difference": 2.25, "mean_absolute_difference_as_percent_of_the_mean_size": 16.0, "mean_absolute_difference_in_changes_between_members_as_percent_of_their_mean_size": 17.3}}}, {"quantity": "the mean static electronic polarisability, in Å³", "methods_and_checks": ["ωB97M-V without its VV10 term, in PySCF, with all electrons in x2c-TZVPPall and diffuse functions. The polarisability is the electronic part alone, from the dipole in small static fields. The check that follows covers only the members that are marked as within it. On 16 measured polarisabilities (of hydrides, halides, three metallocenes and OsO4), ωB97M-V is off by a mean of 0.31 Å³ (3.6%), which passes the limit of 6% that was set beforehand, as do its trends."], "members": [{"member": "AuMe(C2H4) (L = C2H4, ethylene)", "ωB97M-V": 10.8}, {"member": "AuMe(CO) (L = CO, carbonyl)", "ωB97M-V": 9.06}, {"member": "AuMe(N2) (L = N2, dinitrogen)", "ωB97M-V": 9.23}, {"member": "AuMe(CNMe) (L = CNMe, methyl isocyanide)", "ωB97M-V": 12.3}, {"member": "AuMe(PF3) (L = PF3, trifluorophosphine)", "ωB97M-V": 10.6}, {"member": "AuMe(PH3) (L = PH3, phosphine)", "ωB97M-V": 11.5}, {"member": "AuMe(PMe3) (L = PMe3, trimethylphosphine)", "ωB97M-V": 16.9}, {"member": "AuMe(NH3) (L = NH3, ammine)", "ωB97M-V": 9.3}]}]}